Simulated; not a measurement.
{"formula": "SrPt2Zn2", "space_group": "P4/nmm", "property": "optical response and colour of a metal", "method": {"name": "r²SCAN", "program": "dft", "known_error": "In our tests on 21 metals, its reflectance near 633 nm missed the measured one by 4 percentage points in the median, but by 19 to 28 in copper, TiN and AuAl₂, and in an earlier test by 38 in VN."}, "notes": ["The spectrum is that of independent particles, without local fields or spin–orbit coupling. The free electrons' damping isn't calculated, but taken as 0.1 eV. The transitions between bands are smeared by 0.1 eV, and their lifetimes, which would smooth peaks and dips, are left out.", "A reflectance is a flat surface's at normal incidence, and the colour is that of its mirror reflection in daylight. They and ε are means over polarisations. The film is free-standing and has that mean ε, and the sunlight is AM1.5G. The sphere is far smaller than the wavelength, and a value for a range is a mean over photon energy.", "The lowest plasmon is taken as the first energy at which ε₁ rises through zero with an ε₂ under 2, or under 5 if that zero is sharp. The strongest peak of energy loss can lie far higher. Over 8 eV ε₁ often grazes zero, so the plasmon can be many eV wide, and another zero could have counted. Its energy hasn't been tested against measurement."], "values": {"unscreened_plasma_energy_of_free_electrons_eV": 4.07, "least_unscreened_plasma_energy_over_polarisations_eV": 3.03, "polarisation_of_plasmon_and_onset": "across c", "lowest_plasmon_eV": 10.95, "interband_onset_eV": null, "reflectance_percent": {"450 nm": 53, "550 nm": 61, "633 nm": 63, "650 nm": 62}, "permittivity_at_633_nm": {"ε1": -8.0, "ε2": 19}, "interband_ε2": {"0.5 eV": 43, "0.75 eV": 34, "1 eV": 39, "1.25 eV": 37, "1.5 eV": 32, "2 eV": 18, "3 eV": 10, "5 eV": 4.6}, "plasmonic_quality_−ε1/ε2_at_633_nm": 0.42, "colour_CIELAB": {"L*": 82, "a*": 1, "b*": 7, "C*": 7}, "sunlight_absorbed_by_an_opaque_piece_percent": 38, "daylight_through_a_10_nm_film_percent": 28, "width_of_hyperbolic_range_eV": 0.0, "absorption_of_a_small_sphere_in_water_um2_per_um3": {"400 to 700 nm": 20, "700 to 1350 nm": 4.6}, "mean_interband_ε2_from_800_to_2500_nm": 36}, "structure": {"origin_choice": 2, "cell": {"a": 4.287, "c": 10.542}, "sites": [["Sr", "2c", 0.25, 0.25, 0.2444], ["Pt", "2a", 0.75, 0.25, 0], ["Pt", "2c", 0.25, 0.25, 0.6315], ["Zn", "2b", 0.75, 0.25, 0.5], ["Zn", "2c", 0.25, 0.25, 0.8704]], "relaxed_in": "r²SCAN", "starting_structure": "a calculated one from the Alexandria database"}, "ground_state": {"method": "r²SCAN", "program": "dft", "energy_above_hull_meV_per_atom": 1, "magnetic_order": "none"}, "notes_on_the_results": {"notes": ["The free electrons' plasma energy is 4.07 eV (4.5 across c and 3.0 along c). The plasmon is given for light polarised across c, where the crystal conducts best. That polarisation's ε₁ first rises through zero at 6.42 eV, but with an ε₂ of 2.6 that is too damped to count as a plasmon. With such a loss a zero counts only if its width is under a fifth of its energy, and this one's width is 6.41 eV. The lowest zero that is sharp, or has little loss, is the plasmon at 10.95 eV.", "For light polarised across c, the ε₂ of the transitions between bands is already over 1 at 0.3 eV, the lowest energy that is looked at, so no onset is given. A clear window, in which it stays under 1 just above the plasmon, is looked for only where the plasmon lies under 5 eV.", "At 633 nm, by axis, ε is −3.5 + 20i across c and −17 + 17i along c. Depending on the polarisation, it reflects 57% across c and 74% along c, a contrast of 17 points.", "The absorption of a small sphere of it in water has no strong, clear peak between 0.5 and 5 eV, but rises to 110 μm² per μm³ by 5 eV. The sphere's plasmon needs ε₁ near −3.5 and a small ε₂.", "From 0.52 eV to 1.31 eV, ε₁ is negative for one polarisation and positive for another, and that is the widest of several such stretches. But to count as hyperbolic it has to be larger in size than ε₂ in both, and no such range is 0.05 eV wide. Within that stretch it comes nearest at 0.69 eV, where ε is −18 + 38i across c and 17 + 38i along c.", "The remaining notes are on the crystal's structure and ground state.", "Spin–orbit coupling takes the ground state's density of states at the Fermi level from 0.31 to 0.23 per eV per atom."]}, "run_times": {"this_property": ["r²SCAN single point with independent-particle optics (10 atoms, 294 k-points, 147-point k-mesh for the optics, 158 bands, k·p interpolation between the k-points): 1.8 min on 4 vCPUs (Intel Xeon)."]}}